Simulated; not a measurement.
{"formula": "MoCoB", "space_group": "Pnma", "property": "Raman spectrum", "method": {"name": "harmonic modes at Γ, from force constants by perturbation theory in r²SCAN", "program": "The DFT code, with our own scripts for the modes and their symmetries", "known_error": "In our tests on 8 metals, half of 23 measured Raman lines were met within 2.1%, but three were 13 to 15% off."}, "notes": ["Only a few kinds of bond are examined in naming a mode's motion, so it may also stretch others.", "The lines' areas aren't calculated.", "The k-points can move a metal's low modes far: in our tests a denser mesh raised one by half in one metal, and made a large imaginary one real in another.", "The remaining notes are on the crystal's structure and ground state.", "r²SCAN puts the magnetic metals Cr, Fe and Co too low in energy beside many of their compounds, so one that has been made can seem unstable, most of all where that element is among its competing phases."], "caution": "Some of these results are doubtful; see the notes after them.", "values": {"lines_allowed_by_symmetry": 18, "strongest_line_cm-1": null, "strongest_line_percent_of_area": null, "strongest_line_efficiency_1e-9_per_cm_per_sr": null, "total_efficiency_1e-9_per_cm_per_sr": null, "lines": [{"frequency_cm-1": 191, "symmetry": "B1g", "kinetic_energy_and_motion": "Mo 98%"}, {"frequency_cm-1": 195, "symmetry": "B3g", "kinetic_energy_and_motion": "Mo 99%"}, {"frequency_cm-1": 207, "symmetry": "Ag", "kinetic_energy_and_motion": "Mo 93%"}, {"frequency_cm-1": 220, "symmetry": "B2g", "kinetic_energy_and_motion": "Mo 65%, Co 32%"}, {"frequency_cm-1": 232, "symmetry": "Ag", "kinetic_energy_and_motion": "Mo 93%"}, {"frequency_cm-1": 257, "symmetry": "Ag", "kinetic_energy_and_motion": "Co 94%"}, {"frequency_cm-1": 258, "symmetry": "B2g", "kinetic_energy_and_motion": "Mo 94%"}, {"frequency_cm-1": 269, "symmetry": "B1g", "kinetic_energy_and_motion": "Co 95%"}, {"frequency_cm-1": 285, "symmetry": "B3g", "kinetic_energy_and_motion": "Co 95%"}, {"frequency_cm-1": 292, "symmetry": "B2g", "kinetic_energy_and_motion": "Co 66%, Mo 32%"}, {"frequency_cm-1": 319, "symmetry": "Ag", "kinetic_energy_and_motion": "Co 94%"}, {"frequency_cm-1": 332, "symmetry": "B2g", "kinetic_energy_and_motion": "Co 94%"}, {"frequency_cm-1": 488, "symmetry": "B2g", "kinetic_energy_and_motion": "B 93%; stretches Co–B"}, {"frequency_cm-1": 507, "symmetry": "Ag", "kinetic_energy_and_motion": "B 94%; stretches Co–B"}, {"frequency_cm-1": 519, "symmetry": "Ag", "kinetic_energy_and_motion": "B 94%; stretches Co–B"}, {"frequency_cm-1": 547, "symmetry": "B2g", "kinetic_energy_and_motion": "B 99%"}, {"frequency_cm-1": 594, "symmetry": "B3g", "kinetic_energy_and_motion": "B 96%; stretches Co–B"}, {"frequency_cm-1": 597, "symmetry": "B1g", "kinetic_energy_and_motion": "B 92%; stretches Co–B"}], "optical_modes_by_where_symmetry_allows_them": {"Raman": "6Ag + 3B1g + 6B2g + 3B3g", "infrared": "5B1u + 2B2u + 5B3u", "neither Raman nor infrared": "3Au"}}, "structure": {"cell": {"a": 5.708, "b": 3.223, "c": 6.565}, "sites": [["Mo", "4c", 0.027, 0.25, 0.174], ["Co", "4c", 0.143, 0.25, 0.5577], ["B", "4c", 0.2732, 0.25, 0.8755]], "relaxed_in": "r²SCAN", "starting_structure": "a measured one from the Crystallography Open Database"}, "ground_state": {"method": "r²SCAN", "program": "dft", "energy_above_hull_meV_per_atom": 5, "magnetic_order": "none"}, "notes_on_the_results": {"notes": ["In r²SCAN the crystal has no gap, so any laser would be in resonance.", "A separate calculation of its harmonic spectrum, by frozen waves, found no imaginary mode at its own wavevectors."]}, "run_times": {"this_property": ["r²SCAN DFPT Γ-point phonons with their ground state (12 atoms, 720 k-points): 23 min on 16 vCPUs (Intel Xeon)."]}}